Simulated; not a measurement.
{"series": "Hf0.5Zr0.5O2 with 2 X on cation sites, 1 anion vacancy and 1 uncompensated anion vacancy, in a cell of 32 formula units, stress-free", "what_changes": "the element X", "about": "These values are gathered from the members' own records, and the series may have further members that aren't given here. A pair of members is compared in the methods that have both. The methods disagree on it if two put it in opposite orders, each by more than any stated margin, and it's otherwise too close to tell if one is within that margin. Signs are counted likewise. A percentage is null where the mean size is within the margin. Agreement between methods doesn't show that they're right.", "quantities": [{"quantity": "the monoclinic (P2₁/c) phase's energy over the polar phase's, in meV per formula unit"}, {"quantity": "the tetragonal (P4₂/nmc) phase's energy over the polar phase's, in meV per formula unit"}, {"quantity": "the polar phase's gap, in eV"}, {"quantity": "the barrier to uniform reversal by the tetragonal structure, in meV per formula unit"}, {"quantity": "the barrier to uniform reversal across the cation planes, in meV per formula unit"}, {"quantity": "the barrier on the lowest free path found, in meV per formula unit"}, {"quantity": "the polarisation that reverses by the tetragonal structure, in μC/cm²", "methods_and_checks": ["DFT, from structures that the learned potential PET-MAD proposed. Each semilocal functional has its own relaxations, and any other method is a single point on those of r²SCAN+rVV10. The nearest checks against measurements follow, for r²SCAN+rVV10. The polarisation by the tetragonal route, against spontaneous ones inferred from Y-doped HfO2 films: 12% off on 3 values (mark 20%). This met our marks. That polarisation, against √3 times the remanent one of (111) HfO2 films with Ce, Y or Zr: 2.1 times as large on 5 values (mark 20%); the changes are 46% off; 2 of 2 go the right way. This missed our marks. A remanent value counts only the part of a film that is polar and switches."], "agreement": {"margin": 0.3, "all methods": {"on_each_pair's_order": {"agree": 2, "disagree": 0, "too_close_to_tell": 1}}}}, {"quantity": "the polarisation that reverses across the cation planes, in μC/cm²", "methods_and_checks": ["DFT, from structures that the learned potential PET-MAD proposed. Each semilocal functional has its own relaxations, and any other method is a single point on those of r²SCAN+rVV10. The nearest checks against measurements follow, for r²SCAN+rVV10. The polarisation by the tetragonal route, against spontaneous ones inferred from Y-doped HfO2 films: 12% off on 3 values (mark 20%). This met our marks. That polarisation, against √3 times the remanent one of (111) HfO2 films with Ce, Y or Zr: 2.1 times as large on 5 values (mark 20%); the changes are 46% off; 2 of 2 go the right way. This missed our marks. A remanent value counts only the part of a film that is polar and switches."]}]}